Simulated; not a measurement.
{"formula": "Y2ScRhGa3Si2", "space_group": "Amm2", "property": "plasma frequency and Fermi velocity", "method": {"name": "r²SCAN", "program": "The DFT code and BoltzTraP2 26.3.1", "known_error": "In our tests on 28 metals, its plasma frequencies missed the measured ones by 13% in the median and were mostly too high, most of all in the magnets Fe and FeSn, at 1.7 and 2.6 times the measured."}, "notes": ["BoltzTraP2 interpolated the bands from 210 irreducible k-points. The sums over the Fermi surface are at 300 K, without spin–orbit coupling. The plasma frequency is Drude's, unscreened. All electrons are taken to have one mean free path λ, which isn't calculated. Correlations that make electrons heavier are left out."], "structure": {"cell": {"a": 4.151, "b": 11.634, "c": 6.823}, "sites": [["Y", "4d", 0, 0.207, 0], ["Sc", "2a", 0, 0, 0.3803], ["Rh", "2a", 0, 0, 0.7765], ["Ga", "2b", 0.5, 0, 0.0292], ["Ga", "4e", 0.5, 0.1191, 0.668], ["Si", "4e", 0.5, 0.1604, 0.2919]], "relaxed_in": "r²SCAN", "starting_structure": "a calculated one from the Open Quantum Materials Database"}, "values": {"plasma_frequency_eV": 2.82, "rms_fermi_velocity_1e5_m_per_s": 4.83, "resistivity_times_mean_free_path_1e-16_ohm_m2": 31.1, "lowest_plasma_frequency_eV": 2.66, "highest_plasma_frequency_eV": 3.09, "resistivity_times_mean_free_path_along_best_axis_1e-16_ohm_m2": 23.4, "resistivity_times_mean_free_path_along_worst_axis_1e-16_ohm_m2": 38.4}, "ground_state": {"method": "r²SCAN", "program": "dft", "energy_above_hull_meV_per_atom": 72, "magnetic_order": "none"}, "notes_on_the_results": {"notes": ["The plasma frequency is 3.09 eV along a, 2.68 along c and 2.66 along b, with a root mean square of 2.82. On their own k-mesh, these sums have 0.24 states per eV and atom at the Fermi level.", "The resistivity times λ is 23.4 × 10⁻¹⁶ Ω m² along a, 36.2 along b and 38.4 along c, with a harmonic mean of 31.1."]}, "run_times": {"this_property": ["r²SCAN single point with band energies (9 atoms, 288 k-points, bands at 92 k-points): 31 s on 4 vCPUs (AMD EPYC).", "r²SCAN single point with band energies, 2 runs (9 atoms, 288 k-points): 10 s (bands at 210 k-points) and 16 s (bands at 320 k-points) on 16 vCPUs (AMD EPYC).", "BoltzTraP2, band interpolation and Boltzmann transport, 2 runs (9 atoms, 6 bands): 3 s (92 irreducible k-points) and 4 s (210 irreducible k-points) on 4 vCPUs (Intel Xeon).", "Together these used 9.5 vCPU-minutes."]}}